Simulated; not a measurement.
{"formula": "Mn2VGa", "space_group": "Fm-3m", "property": "orbital make-up of the electronic states", "method": {"name": "r²SCAN, with Löwdin's projections of the states", "program": "our DFT code", "known_error": "In our tests on 61 crystals, our DFT code and VASP agreed within 0.05 eV on a centre and 1 point on a share nine times in ten, but another choice of orbitals often changes a share by 10 to 60% of itself, and typically moves a centre by 0.1 eV, or by 0.3 for an early metal's d and 0.7 for a metal's p."}, "notes": ["Our DFT code projects the states on free atoms' orbitals, made orthogonal by Löwdin's method, and our own script averages over energy, so counts and shares are approximate.", "A shell's centre is the mean energy of the middle 80% of its filled states, over all its element's atoms, and its marks are the means around their 10% and 90% points. Its count includes its share of the bonds, so a formally empty shell has one too.", "Energies are from the Fermi level, and states are counted down to −12 eV, or −17 for V 3d, Ga 4s and Ga 4p. A shell may have gaps between its marks, so its centre is a mean and needn't be a level. Weight in a distant band can pull a mark far out, and the centre too.", "Densities of states are of both spins, and are converged to about 5%, except beside narrow peaks and in dips. Those at the Fermi level are averaged over about 0.1 eV, so beside a steep edge they take in its tail.", "The rest of the states lies in shells that aren't named, such as most elements' outer s, or in no orbital, as between the atoms. Most metals' empty p shells aren't projected on, so their neighbours' counts and shares take in part of that weight.", "The remaining notes are on the crystal's structure and ground state.", "r²SCAN can give a metal moments that are too large, or that the real one lacks, and can choose the wrong order.", "r²SCAN's large moments on Mn made several metals' volumes over 5% too large in our tests."], "values": {"filled_shells": {"Mn 3d": {"electrons_per_atom": 5.7, "centre_eV": -2.77, "lower_mark_eV": -4.2, "upper_mark_eV": -1.0}, "V 3d": {"electrons_per_atom": 3.9, "centre_eV": -2.03, "lower_mark_eV": -4.0, "upper_mark_eV": -0.8}, "Ga 4s": {"electrons_per_atom": 1.3, "centre_eV": -7.58, "lower_mark_eV": -9.0, "upper_mark_eV": -3.6}, "Ga 4p": {"electrons_per_atom": 3.0, "centre_eV": -3.37, "lower_mark_eV": -5.5, "upper_mark_eV": -0.9}}, "states_at_the_fermi_level_per_eV_per_atom": 0.49, "mean_states_per_eV_per_atom_in_ranges_from_the_fermi_level": {"−1.5 to 0 eV": 0.58, "−0.3 to 0 eV": 0.53, "0 to 0.3 eV": 0.43, "0 to 1.5 eV": 0.68}, "shares_at_the_fermi_level_percent": {"Mn 3d": 45, "V 3d": 24, "Ga 4p": 15, "Ga 4s": 2, "the rest": 14}, "states_at_the_fermi_level_per_eV_per_atom_of_its_element": {"Mn 3d": 0.45, "V 3d": 0.47, "Ga 4s": 0.042, "Ga 4p": 0.29}}, "structure": {"cell": {"a": 6.052}, "sites": [["Mn", "8c", 0.25, 0.25, 0.25], ["V", "4a", 0, 0, 0], ["Ga", "4b", 0.5, 0.5, 0.5]], "relaxed_in": "r²SCAN", "starting_structure": "a calculated one from the Materials Project"}, "ground_state": {"method": "r²SCAN", "program": "our DFT code", "energy_above_hull_meV_per_atom": 0, "magnetic_order": "ferrimagnetic"}, "notes_on_the_results": {"notes": ["Within 1.5 eV of the Fermi level the density of states, per eV and atom and averaged over about 0.1 eV, is highest (1.17) at +1.20 eV. Within 1.5 eV of the Fermi level it is lowest (0.30) at +0.35 eV."]}, "run_times": {"this_property": ["Our DFT code, r²SCAN single point with density of states (4 atoms, 10×10×10 k-mesh, 19×19×19 k-mesh for the density of states, spin-polarised): 27 s on 4 vCPUs (Intel Xeon)."]}}